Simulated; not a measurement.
{"formula": "YFeO3", "space_group": "P6_3/mmc", "property": "dielectric response", "method": {"name": "r²SCAN+U (U = 2.5 eV on Fe) finite displacements for the vibrations and the Born charges, by forces and Berry phases, and HSE06 perturbation theory for the electronic permittivity, at 0 K, in its magnetic order and averaged over that order's domains", "program": "dft", "known_error": "In our tests of this method on magnetic insulators in which HSE06 gave a value, most of them with a U, the electronic permittivity was typically 5% from the measured one (12 crystals, whose mean errors reached 10%), and the static one typically 7% (15, many measured at room temperature, whose mean errors reached 21%)."}, "notes": ["Perturbation theory here doesn't take r²SCAN with spin, so the electronic permittivity is HSE06's, on the same structure.", "The indices and the reflectance, at normal incidence, hold well below the gap and above the vibrations, and the polarisability is by Clausius and Mossotti's relation. A single permittivity is a mean over directions, and the single index and the reflectance follow from the mean electronic permittivity. The principal indices are listed lowest first, and the birefringence is their spread.", "Tensors have x along a and y in the plane of a and b, and a Born tensor is that of the atom at its site's listed position, with a row for each direction of the field. An element's sites are numbered in the structure's order.", "The listed frequencies are harmonic, at Γ and transverse, with each degenerate set given once. Stability away from Γ wasn't calculated.", "The remaining notes are on the crystal's structure and ground state.", "In our tests on oxides, the gap in r²SCAN with a U missed measured ones by 0.5 eV on average, and was about as often too wide as too narrow.", "r²SCAN+U can choose the wrong magnetic order, or give one to a crystal that really has none."], "caution": "The crystal's structure or ground state is in some doubt; see the notes after the results.", "structure": {"cell": {"a": 3.526, "c": 11.719}, "sites": [["Y", "2a", 0, 0, 0], ["Fe", "2c", "1/3", "2/3", 0.25], ["O", "2b", 0, 0, 0.25], ["O", "4f", "1/3", "2/3", 0.0856]], "relaxed_in": "r²SCAN+U (U = 2.5 eV on Fe)", "starting_structure": "a calculated one from the Materials Cloud three-dimensional crystals database, as copied in the data set Massive Atomic Diversity"}, "values": {"static_permittivity": 20.5, "electronic_permittivity": 4.43, "ionic_permittivity": 16.0, "refractive_index": 2.1, "principal_refractive_indices": [2.103, 2.103, 2.109], "birefringence": 0.006, "reflectance_below_the_gap": 0.127, "electronic_polarisability_Å3_per_formula_unit": 8.03, "static_permittivity_tensor": [[14.0, 0, 0], [0, 14.0, 0], [0, 0, 33.5]], "electronic_permittivity_tensor": [[4.42, 0, 0], [0, 4.42, 0], [0, 0, 4.45]], "born_charges_e": [{"site": "Y", "mean": 3.95, "tensor": [[4.02, 0, 0], [0, 4.02, 0], [0, 0, 3.82]]}, {"site": "Fe", "mean": 3.41, "tensor": [[3.06, 0, 0], [0, 3.06, 0], [0, 0, 4.12]]}, {"site": "O1", "mean": -2.2, "tensor": [[-2.51, 0, 0], [0, -2.51, 0], [0, 0, -1.59]]}, {"site": "O2", "mean": -2.58, "tensor": [[-2.29, 0, 0], [0, -2.29, 0], [0, 0, -3.17]]}], "infrared_active_frequencies_cm-1": [126, 139, 336, 401, 427, 504], "permittivity_that_each_adds": [8.05, 0.06, 6.12, 0.5, 0.18, 1.11], "other_optical_frequencies_cm-1": [98, 113, 169, 172, 357, 381, 409, 429, 453, 653, 654, 719], "highest_polar_longitudinal_frequency_cm-1": 729}, "measured": ["Measured on YFeO3 (Pnma): size of the birefringence 0.034 (single crystal, n_a - n_b, light along c, wavelengths 1100-1800 nm; later compensator data somewhat smaller, polarization rotation spectrum)."], "ground_state": {"method": "r²SCAN+U", "program": "dft", "energy_above_hull_meV_per_atom": 43, "magnetic_order": "antiferromagnetic"}, "notes_on_the_results": {"notes": ["Of the 16.0 that the ions add to the mean permittivity, 8.05 comes from the vibration at 126 cm⁻¹ (kinetic energy 54% O and 40% Y) and 6.12 from that at 336 cm⁻¹ (76% O and 17% Y). The polar vibrations' mean frequency, weighted by what each adds and taken over inverse squares, is 167 cm⁻¹.", "The lowest optical vibration's kinetic energy is 84% Y and 16% O, and the highest one's 80% O and 20% Fe.", "The structure's symmetry forbids piezoelectricity.", "For comparison, the crystal was relaxed again and calculated wholly in PBEsol, with a U of 3.5 eV on Fe. Its volume there is 1.4% smaller. That gives a mean electronic permittivity of 5.81 and a static one of 24.5, with the lowest vibration at 95 cm⁻¹. That relaxation, and any run in PBEsol with phonons or Berry phases, count in this record's times, but not in its values.", "The remaining notes are on the crystal's structure and ground state.", "The crystal lies 43 meV per atom above another structure of this formula, a measured one (COD 2101386) in space group Pnma.", "A non-collinear magnetic order, of which none was calculated, is likely to be lower.", "In its magnetic order, a distortion shifts atoms by up to 0.03 Å, which is averaged out in the structure that is given."]}, "run_times": {"this_property": ["r²SCAN+U finite-difference Γ-point phonons with their ground state (20 atoms, 64 k-points, spin-polarised): 7.4 min on 16 vCPUs (AMD EPYC).", "r²SCAN+U single point with Berry-phase polarisation, 13 runs (20 atoms, 120 k-points, spin-polarised): 82 s to 3.0 min each on 16 vCPUs (AMD EPYC), summing to 25 min.", "HSE06 single point (20 atoms, 24 k-points, spin-polarised): 32 s on 16 vCPUs (AMD EPYC).", "HSE06 DFPT permittivity and Born charges with their ground state (20 atoms, 24 k-points, spin-polarised): 14 min on 32 vCPUs (AMD EPYC).", "PBEsol+U single point, 2 runs (20 atoms, spin-polarised): 17 s (32 k-points) and 41 s (162 k-points) on 4 vCPUs (AMD EPYC).", "PBEsol+U relaxation (20 atoms, 32 k-points, spin-polarised, 6 steps): 32 s on 4 vCPUs (AMD EPYC).", "PBEsol+U single point with band energies, 3 runs (20 atoms, 162 k-points, spin-polarised): from 14 s (bands at 24 k-points) to 19 s (bands at 72 k-points) on 16 vCPUs (AMD EPYC), summing to 51 s.", "PBEsol+U DFPT Γ-point phonons, permittivity and Born charges with their ground state (20 atoms, 135 k-points, 240-point k-mesh for the field's response in a reduced basis, spin-polarised): 36 min on 16 vCPUs (AMD EPYC).", "Together these used 26 vCPU-hours."]}}